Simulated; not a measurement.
{"formula": "Ti6CSb2", "space_group": "I4/mmm", "property": "plasma frequency and Fermi velocity", "method": {"name": "r²SCAN", "program": "The DFT code and BoltzTraP2 26.3.1", "known_error": "In our tests on 28 metals, its plasma frequencies missed the measured ones by 13% in the median and were mostly too high, most of all in the magnets Fe and FeSn, at 1.7 and 2.6 times the measured."}, "notes": ["BoltzTraP2 interpolated the bands from 2304 irreducible k-points. The sums over the Fermi surface are at 300 K, without spin–orbit coupling, averaged over magnetic domains. The plasma frequency is Drude's, unscreened. All electrons are taken to have one mean free path λ, which isn't calculated. Correlations that make electrons heavier are left out.", "These are the figures of the magnetic order that is given, and can change much with that order."], "caution": "The crystal's structure or ground state is in some doubt; see the notes after the results.", "structure": {"cell": {"a": 5.805, "c": 8.679}, "sites": [["Ti", "4e", 0, 0, 0.246], ["Ti", "8h", 0.2596, 0.2596, 0], ["C", "2a", 0, 0, 0], ["Sb", "4d", 0, 0.5, 0.25]], "relaxed_in": "r²SCAN", "starting_structure": "a calculated one from the Alexandria database"}, "values": {"plasma_frequency_eV": 1.79, "rms_fermi_velocity_1e5_m_per_s": 1.79, "resistivity_times_mean_free_path_1e-16_ohm_m2": 30.3, "lowest_plasma_frequency_eV": 1.76, "highest_plasma_frequency_eV": 1.87, "resistivity_times_mean_free_path_along_best_axis_1e-16_ohm_m2": 28.8, "resistivity_times_mean_free_path_along_worst_axis_1e-16_ohm_m2": 31.1}, "ground_state": {"method": "r²SCAN", "program": "dft", "energy_above_hull_meV_per_atom": 74, "magnetic_order": "antiferromagnetic"}, "notes_on_the_results": {"notes": ["The plasma frequency is 1.76 eV in the ab plane and 1.87 along c, with a root mean square of 1.79. On their own k-mesh, these sums have 0.63 states per eV and atom at the Fermi level.", "The resistivity times λ is 31.1 × 10⁻¹⁶ Ω m² in the ab plane and 28.8 along c, with a harmonic mean of 30.3.", "The remaining notes are on the crystal's structure and ground state.", "DFT often gives a metal weak moments that the real one lacks, so this one's may not be real.", "In its magnetic order, a distortion strains the crystal by up to 3.0% and shifts atoms by up to 0.06 Å, which is averaged out in the structure that is given."]}, "run_times": {"this_property": ["r²SCAN single point with band energies, 13 runs (18 atoms, 300 k-points, spin-polarised): from 33 s (bands at 146 k-points) to 2.2 min (bands at 320 k-points) on 16 vCPUs (AMD EPYC), summing to 18 min.", "BoltzTraP2, band interpolation and Boltzmann transport, 5 runs (18 atoms): from 6 s (24 bands, 55 irreducible k-points) to 60 s (26 bands, 2,304 irreducible k-points) on 4 vCPUs (AMD EPYC), summing to 95 s.", "Together these used 5.0 vCPU-hours."]}}